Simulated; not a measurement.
{"formula": "BaAgIn4", "space_group": "Cmcm", "property": "relaxed structure and formation energy", "method": {"name": "r²SCAN", "program": "dft", "known_error": "On alloys and other crystals with few anions or none in our tests, it missed measured formation enthalpies by 0.05 eV per atom and volumes by 1.5% on average. Its competing phases and elements may have used any of our builds. Put on one zero, their energies agreed within 0.13 meV per atom in nine of ten, but about one magnetic run in fifty ended in another state."}, "notes": ["A learned potential took the relaxation's first steps, and DFT finished it. No distortion of lower symmetry was looked for, except any that an order of spins or orbitals brings, so the crystal may be unstable against one.", "The hull is built from a list of measured and predicted phases of these elements, in the same method. Most of those were relaxed by a learned potential and then loosely by DFT, which in a few left the potential's cell as it was.", "In our tests the cohesive energies of 22 transition metals missed by 0.4 eV per atom on average, and a compound carries its elements' errors in proportion.", "The states at the Fermi level are averaged over about 0.1 eV.", "A label such as In1 counts that element's sites, in the structure's order.", "The formation energy is relative to bcc Ba, fcc Ag and tetragonal In.", "Our list of phases has no other structure of this formula, so none was compared."], "values": {"formation_energy_eV_per_atom": -0.372, "energy_above_hull_meV_per_atom": 56, "cohesive_energy_eV_per_atom": 2.79, "band_gap_eV": 0.0, "states_at_fermi_level_per_eV_per_atom": 0.32, "unenhanced_sommerfeld_coefficient_mJ_per_K2_per_mol_of_atoms": 0.75, "density_g_per_cm3": 7.16, "volume_Å3_per_atom": 27.24, "magnetic_order": "none", "dimensions_of_bonding": 3, "is_polar": false, "nearest_neighbours_Å": {"Ag–In": 2.79, "In–In": 2.99, "Ba–In": 3.39}, "neighbours": {"Ba": "13 In at 3.39 to 3.95 Å and 2 Ag at 3.62 Å", "Ag": "7 In (1 at 2.79, 2 at 2.86 and 4 at 2.94 Å) and 2 Ba at 3.62 Å", "In1": "6 In (2 at 3.24 and 4 at 3.31 Å) and 4 Ba at 3.75 Å", "In2": "1 Ag at 2.79 Å, 8 In (4 at 3.31 and 4 at 3.46 Å) and 3 Ba (1 at 3.39 and 2 at 3.95 Å) [distorted cuboctahedron]", "In3": "3 Ag (1 at 2.86 and 2 at 2.94 Å), 6 In at 2.99 to 3.53 Å and 3 Ba (2 at 3.51 and 1 at 3.82 Å)"}, "lowest_mixture_of_other_formulas": [{"formula": "BaIn4", "space_group": "I4/mmm", "share_of_atoms": 0.729, "formation_energy_eV_per_atom": -0.513, "structure_is_from": "the Materials Project"}, {"formula": "Ag7In", "space_group": "Fm-3m", "share_of_atoms": 0.167, "formation_energy_eV_per_atom": -0.032, "structure_is_from": "Alexandria"}, {"formula": "BaAgIn3", "space_group": "I4mm", "share_of_atoms": 0.104, "formation_energy_eV_per_atom": -0.47, "structure_is_from": "OQMD"}], "energy_above_that_mixture_meV_per_atom": 56}, "structure": {"cell": {"a": 4.796, "b": 17.776, "c": 7.67}, "sites": [["Ba", "4c", 0, 0.3785, 0.25], ["Ag", "4c", 0, 0.7262, 0.25], ["In", "4a", 0, 0, 0], ["In", "4c", 0, 0.5691, 0.25], ["In", "8f", 0, 0.1809, 0.0548]], "relaxed_in": "r²SCAN", "before_relaxation": {"source": "a calculated one from the Alexandria database", "space_group": "Cmcm", "cell": {"a": 4.853, "b": 17.891, "c": 7.726}, "sites": [["Ba", "4c", 0, 0.3782, 0.25], ["Ag", "4c", 0, 0.7264, 0.25], ["In", "4a", 0, 0, 0], ["In", "4c", 0, 0.5684, 0.25], ["In", "8f", 0, 0.1803, 0.0548]]}}, "notes_on_the_results": {"notes": ["The relaxed crystal is itself among the listed phases, one from Alexandria.", "No moments survive from a start with parallel spins."]}, "run_times": {"relaxation_and_ground_state": ["The learned potential PET-MAD, first guess at the structure, which DFT may not use (12 atoms): 12 s on 4 vCPUs (AMD EPYC).", "r²SCAN single point, 4 runs (12 atoms): from 11 s (135 k-points, light settings) to 43 s (36 k-points, spin-polarised) on 4 vCPUs, summing to 95 s.", "r²SCAN relaxation, 2 runs (12 atoms): 51 s (144 k-points, 5 steps) and 59 s (320 k-points, 4 steps) on 4 vCPUs.", "r²SCAN single point with band energies (12 atoms, 160 k-points, bands at 152 k-points): 38 s on 4 vCPUs (Intel Xeon 6975P-C).", "Together these used 17 vCPU-minutes."]}}